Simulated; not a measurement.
{"material": "P6₃/mmc Co(10-10) on P4/mbm YB₄(100)", "family": "joints between two conductors", "design": {"substrate": "YB4", "film": "Co", "fit": 1}, "method": "One abrupt interface between two stoichiometric slabs in vacuum, at 0 K, with the film strained to the substrate. Indices are on the axes of each space group's standard setting. Each crystal was relaxed beforehand in r²SCAN+rVV10 in VASP. The learned potential PET-MAD ranked its faces and endings, and with D3 chose the arrangement, and but for magnetic metals and some other magnets set the film's thinning and inner displacements and each slab's far face, which DFT holds as they are. r²SCAN+rVV10 in our DFT code (PAW, 480 eV, dipole correction) relaxed up to 6 Å on each side of the interface, and the same atoms of each slab alone, for up to three pairs of endings. The values are those of the pair with the highest work of separation less the cost of its two cuts, which is the potential's less what the bare slabs gain in DFT.", "check_against_measurements": {"summary": "The works were compared with published values for 30 pairs. The 6 pairs of solid elements, whose values rest on estimated surface energies, were 0.27 J/m² off (root mean square), but the 24 of a metal on a carbide, nitride or boride, mostly measured as liquid drops and then raised by 28% (the median by which the solid metals' calculated surface energies exceed their liquids' measured surface tensions), were 1.3 J/m² too high on average, and their differences hardly beat predicting none (1.15 against 1.26 J/m²). The work functions of 41 faces, nearly all of elements, were 0.31 eV off, and 0.11 eV too low on average. Works between other compounds, and the distance, are unchecked. About a fifth of the library was added after this comparison: most of its magnets, ordered alloys and semimetals, every crystal of over 24 atoms, and those with Pr, Nd or a noble gas.", "properties": {"work of separation": {"bar": "missed, with an error in a change of 1.18 J/m², against a bar of 0.45 and 1.44 for predicting no change", "least_change_taken_as_resolved": "1.45 J/m²"}, "contact potential": {"bar": "missed, with an error in a change of 0.41 eV, against a bar of 0.30 and 0.82 for predicting no change", "least_change_taken_as_resolved": "0.45 eV"}}}, "warnings": ["Nothing tests whether the two crystals would react, or whether this interface could be grown. Other faces, endings or oxygen contents can give very different values."], "substrate": {"formula": "YB4", "space_group": "P4/mbm", "lattice_lengths_A": [7.096, 7.096, 4.013], "face": "(100)", "cells_in_the_ending": 1, "outer_planes_before_relaxing": "YB, B at 0.7 Å, B₃ at 1.2 Å, B at 1.6 Å", "bare_work_function_eV": 3.83}, "film": {"formula": "Co", "space_group": "P6_3/mmc", "lattice_lengths_A": [2.466, 2.466, 4.003], "face": "(10-10)", "cells_in_the_ending": 1, "outer_planes_before_relaxing": "Co, Co at 0.7 Å, Co at 2.1 Å, Co at 2.8 Å", "note": "The lattice lengths are the unstrained crystal's, and the bare levels the strained film's.", "bare_work_function_eV": 4.83}, "fit": "3 cells of Co(10-10) on 1 of YB₄(100), with [0001] along [001], in 28.5 Å² and 76 atoms; the film is strained by +0.3% and −4.1% in the plane and +2.1% along its normal", "values": {"work_of_separation_J_per_m2": 3.44, "shortest_distance_across_A": 2.06, "contact_potential_eV": 1.01}, "standard_errors": {}, "definitions": {"work_of_separation_J_per_m2": "The energy to part the interface into two relaxed slabs, with the film still strained.", "shortest_distance_across_A": "The shortest distance between an atom of the substrate and one of the film.", "contact_potential_eV": "The film's work function less the substrate's, on the bare faces that join."}, "search": ["the learned potential PET-MAD, with D3's dispersion, relaxed 32 placings, and has a work of separation of 4.06 J/m² for this one", "YB₄ ends, before relaxing and in one cell of its face, in YB, B at 0.7 Å, B₃ at 1.2 Å, B at 1.6 Å", "Co ends, before relaxing and in one cell of its face, in Co, Co at 0.7 Å, Co at 2.1 Å, Co at 2.8 Å", "the potential has no spin, and was given Ni in place of Co", "in the search, ferromagnetic Co kept its bulk's structure throughout"], "other_endings": [], "bonding": "shortest distance across 2.06 Å (Co–B, the film's atom first); contacts within 1.17 times their covalent radii and 0.7 Å of both atoms' shortest: Co–B 10.5 per nm² at 2.06–2.17 Å, Co–Y 7.0 per nm² at 2.72–3.33 Å", "structure": {"cell_A": [[4.013, 0.0, 0.0], [0.0, 7.096, 0.0], [0.0, 0.0, 40.32]], "symbols": "Y B B B B B B B B Y Y B B B B B B B B Y Y B B B B B B B B Y Y B B B B B B B B Y Co Co Co Co Co Co Co Co Co Co Co Co Co Co Co Co Co Co Co Co Co Co Co Co Co Co Co Co Co Co Co Co Co Co Co Co", "substrate_atoms": 40, "positions_from_the_learned_potential_A": [[4.01, 1.33, 7.01], [2.0, 3.12, 6.99], [2.01, 6.42, 7.79], [2.01, 4.75, 7.82], [0.81, 3.53, 8.17], [3.19, 3.53, 8.17], [2.0, 2.28, 8.56], [2.0, 0.6, 8.85], [2.0, 3.78, 9.46], [4.01, 5.74, 9.47], [4.01, 2.27, 10.47], [2.01, 0.26, 10.54], [2.01, 4.18, 11.14], [2.01, 5.85, 11.51], [3.2, 0.0, 11.77], [0.81, 0.0, 11.77], [2.01, 1.25, 12.04], [2.01, 2.93, 12.39], [2.01, 6.82, 13.02], [0.0, 4.84, 13.06], [0.0, 1.29, 14.02], [2.01, 3.27, 14.07], [2.01, 6.48, 14.7], [2.01, 4.79, 15.05], [0.81, 3.55, 15.32], [3.2, 3.55, 15.32], [2.01, 2.3, 15.58], [2.01, 0.63, 15.93], [2.01, 3.8, 16.56], [4.01, 5.84, 16.59], [0.0, 2.22, 17.62], [2.01, 0.27, 17.59], [2.01, 4.14, 18.26], [2.01, 5.86, 18.52], [3.2, 0.02, 18.84], [0.81, 0.02, 18.84], [2.01, 1.24, 19.27], [2.01, 2.94, 19.51], [2.01, 6.77, 20.09], [0.0, 4.8, 19.96], [4.01, 5.67, 33.33], [2.01, 4.49, 32.6], [4.01, 6.86, 31.15], [2.01, 5.67, 30.42], [4.01, 5.67, 28.96], [2.01, 4.49, 28.24], [4.01, 6.86, 26.78], [2.01, 5.67, 26.06], [4.01, 5.67, 24.6], [2.01, 4.49, 23.88], [4.01, 6.86, 22.42], [2.01, 5.67, 21.7], [4.01, 0.94, 33.33], [2.01, 6.86, 32.6], [4.01, 2.13, 31.15], [2.01, 0.94, 30.42], [4.01, 0.94, 28.96], [2.01, 6.86, 28.24], [4.01, 2.13, 26.78], [2.01, 0.94, 26.06], [4.01, 0.94, 24.6], [2.01, 6.86, 23.88], [4.01, 2.13, 22.42], [2.01, 0.94, 21.7], [4.01, 3.31, 33.33], [2.01, 2.13, 32.6], [4.01, 4.49, 31.15], [2.01, 3.31, 30.42], [4.01, 3.31, 28.96], [2.01, 2.13, 28.24], [4.01, 4.49, 26.78], [2.01, 3.31, 26.06], [4.01, 3.31, 24.6], [2.01, 2.13, 23.88], [4.01, 4.49, 22.42], [2.01, 3.31, 21.7]], "relaxed_positions_A": [[4.01, 1.33, 7.01], [2.0, 3.12, 6.99], [2.01, 6.42, 7.79], [2.01, 4.75, 7.82], [0.81, 3.53, 8.17], [3.19, 3.53, 8.17], [2.0, 2.28, 8.56], [2.0, 0.6, 8.85], [2.0, 3.78, 9.46], [4.01, 5.74, 9.47], [4.01, 2.27, 10.47], [2.01, 0.26, 10.54], [2.01, 4.18, 11.14], [2.01, 5.85, 11.51], [3.2, 0.0, 11.77], [0.81, 0.0, 11.77], [2.01, 1.25, 12.04], [2.01, 2.93, 12.39], [2.01, 6.82, 13.02], [0.0, 4.84, 13.06], [0.0, 1.29, 14.02], [2.01, 3.27, 14.07], [2.01, 6.48, 14.7], [2.01, 4.79, 15.04], [0.81, 3.54, 15.31], [3.2, 3.54, 15.31], [2.01, 2.29, 15.57], [2.01, 0.62, 15.92], [2.01, 3.8, 16.55], [4.01, 5.8, 16.56], [0.0, 2.21, 17.59], [2.01, 0.25, 17.59], [2.01, 4.13, 18.23], [2.01, 5.84, 18.53], [3.2, -0.01, 18.83], [0.81, -0.01, 18.83], [2.01, 1.22, 19.2], [2.01, 2.91, 19.48], [2.01, 6.73, 20.07], [0.0, 4.79, 19.94], [4.01, 5.68, 33.37], [2.01, 4.5, 32.65], [4.01, 6.86, 31.19], [2.01, 5.68, 30.47], [4.01, 5.68, 29.01], [2.01, 4.5, 28.28], [4.01, 6.87, 26.87], [2.01, 5.68, 26.1], [4.01, 5.72, 24.73], [2.01, 4.5, 23.95], [4.01, 6.9, 22.51], [2.01, 5.7, 21.85], [4.01, 0.95, 33.37], [2.01, 6.86, 32.65], [4.01, 2.13, 31.19], [2.01, 0.95, 30.47], [4.01, 0.95, 29.01], [2.01, 6.86, 28.28], [4.01, 2.14, 26.87], [2.01, 0.96, 26.06], [4.01, 0.98, 24.67], [2.01, 6.89, 23.9], [4.01, 2.19, 22.44], [2.01, 1.01, 21.68], [4.01, 3.32, 33.37], [2.01, 2.13, 32.65], [4.01, 4.5, 31.19], [2.01, 3.32, 30.47], [4.01, 3.32, 29.01], [2.01, 2.13, 28.28], [4.01, 4.5, 26.88], [2.01, 3.31, 26.09], [4.01, 3.31, 24.72], [2.01, 2.16, 23.86], [4.01, 4.51, 22.65], [2.01, 3.35, 21.6]], "largest_force_eV_per_A": 0.056}, "run_times": ["structure search with the learned potential PET-MAD and D3 (76 atoms): 154 s on 16 vCPUs (AMD EPYC).", "r²SCAN+rVV10 relaxation of a slab in our DFT code, 3 runs (36 to 76 atoms): 35 to 306 s each on 16 vCPUs (AMD EPYC, Intel Xeon).", "r²SCAN+rVV10 single point of a slab in our DFT code, 3 runs (36 to 76 atoms): 31 to 510 s each on 16 vCPUs (AMD EPYC, Intel Xeon)."]}